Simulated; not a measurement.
{"formula": "CmHTe", "space_group": "P-6m2", "property": "band gap", "method": {"name": "HSE06, without phonons or spin–orbit coupling, but for the values that name the coupling", "program": "dft", "known_error": "We have no test on such magnets, and in our tests on four magnetic dioxides of actinides HSE06 missed the measured gap by 0.3 eV on average."}, "notes": ["Whether the gap is direct is judged in the zone of the magnetic cell, which is 4 times as large as the crystal's primitive cell and folds its bands.", "That is with the moments along c, and is only an estimate, since a magnet's band edges may be other states in the two methods.", "The remaining notes are on the crystal's structure and ground state.", "Nearly all the compounds of Cm from which the hull is built are copies of like elements' compounds, so a missing competing phase is likelier than usual.", "r²SCAN can choose the wrong magnetic order, or give one to a crystal that really has none."], "values": {"band_gap_eV": 2.19, "gap_type": "indirect", "least_direct_gap_eV": 2.42, "band_gap_with_spin_orbit_eV": 1.96}, "structure": {"cell": {"a": 4.078, "c": 4.307}, "sites": [["Cm", "1a", 0, 0, 0], ["H", "1c", "1/3", "2/3", 0], ["Te", "1f", "2/3", "1/3", 0.5]], "relaxed_in": "r²SCAN", "starting_structure": "a guess, made by putting other elements into another crystal's structure, with its cell estimated from like compounds, by learned potentials and a fit to DFT's volumes"}, "ground_state": {"method": "r²SCAN", "program": "dft", "energy_above_hull_meV_per_atom": 0, "band_gap_eV": 1.71, "band_gap_with_spin_orbit_eV": 1.48, "magnetic_order": "antiferromagnetic"}, "notes_on_the_results": {"notes": ["The gap with spin–orbit coupling is HSE06's, less the 0.23 eV that the coupling takes from the gap in r²SCAN on this structure."]}, "run_times": {"this_property": ["HSE06 single point with band energies (12 atoms, 32 k-points, bands at 2 k-points, spin-polarised): 3.1 min on 16 vCPUs (Intel Xeon).", "PBEsol+U single point (12 atoms, 16 k-points, spin-polarised): 19 s on 4 vCPUs (Intel Xeon).", "HSE06 single point (12 atoms, 32 k-points, spin-polarised): 1.8 min on 16 vCPUs (Intel Xeon).", "Together these used 79 vCPU-minutes."]}}